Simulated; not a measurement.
{"formula": "Sb2Se3", "space_group": "C2/m", "property": "point defect", "of": {"defect": "Fe on Sb's site", "site": ["Sb", "4i", 0.3044, 0, 0.8632]}, "method": {"name": "HSE06 supercell at one k-point, with the atoms held where r²SCAN+rVV10 left them after a search in PBEsol, and corrected for its size", "program": "VASP 6.6.1, with our DFT code for the band gap and the permittivities, our DFT code for the step to the valence-band top, and pydefect 0.10.1 for the correction", "known_error": "Twelve levels of V to Ni in five semiconductors, none an oxide or halide, lay 0.2 eV too near the valence band on average and up to 0.75. Any check of this hybrid's levels against measurement, here or in the notes, used r²SCAN's step from the supercell's highest filled level to the valence-band top. None was repeated with the hybrid's own step, which is used here. That step is calculated in our DFT code, and is taken to be the same in VASP."}, "notes": ["Charges from +3 to −3 were calculated, in a supercell of 50 atoms whose images lie 9.9 Å apart. There, at one mean-value k-point, away from Γ, VASP relaxed 35 defect structures with PBEsol, and then, with r²SCAN+rVV10, the best at each charge that the defect held. A relaxation stops, often at its first step in the second functional, once it is predicted to gain under 4 meV more in the first or 8 meV in the second, and that gain is counted. One that runs out of steps may have up to 50 meV left. The size correction (after Kumagai and Oba) uses a static permittivity of 19 to 121 by axis. Of two sites it is on the one that is lowest at a charge of −1, by 0.50 eV in PBEsol. Its other charges were started only there, and on another site its levels may differ.", "Where Fe has a partly filled d or f shell, its levels are less sure, since its structures and spins come from semilocal functionals, and a hybrid too can misplace such a shell.", "Only the nearest neighbours are listed, so longer bonds may be left out.", "The remaining notes are on the crystal's structure and ground state.", "Without spin–orbit coupling, a narrow gap in r²SCAN+rVV10 of a compound of Sb, Te, Hg or Tl can be too wide as well as too narrow."], "caution": "The crystal's structure or ground state is in some doubt; see the notes after the results.", "values": {"host_band_gap_eV": 0.83, "stable_charges": [0, -1], "transition_levels": [{"charges": "0/-1", "above_valence_band_eV": 0.01, "below_conduction_band_eV": 0.82}]}, "structure": {"cell": {"a": 14.096, "b": 4, "c": 9.913, "beta": 96.68}, "sites": [["Sb", "4i", 0.1142, 0, 0.4524], ["Sb", "4i", 0.3044, 0, 0.8632], ["Se", "4i", 0.1245, 0, 0.9616], ["Se", "4i", 0.2761, 0, 0.3452], ["Se", "4i", 0.4689, 0, 0.7088]], "relaxed_in": "r²SCAN+rVV10", "starting_structure": "a guess, made by putting other elements into another crystal's structure, and relaxing or resizing it with learned potentials"}, "ground_state": {"method": "r²SCAN+rVV10", "program": "our DFT code", "energy_above_hull_meV_per_atom": 16, "magnetic_order": "none"}, "notes_on_the_results": {"notes": ["VASP then ran HSE06 on five of the defect's structures and on the perfect cell, with the atoms held. Those are the states that were stable in r²SCAN or might become so, with any other spin that lay lowest in PBEsol but that neither of the two could hold, and the hybrid hasn't tested any other charge. The valence-band top is the perfect cell's highest level, moved by HSE06's own step from its k-point to the true top, and the gap of 0.8 eV is HSE06's by our DFT code. These values leave out spin–orbit coupling, which narrows the ground state's gap by 0.07 eV. The step from the perfect cell's highest filled level to the valence-band top is 0.30 eV, by two HSE06 runs in our DFT code on r²SCAN+rVV10's structures: the perfect supercell at its one k-point, and the crystal's own cell on a k-mesh. Having only one k-point shifts that level, usually downwards through the exact exchange, and counting the step from it cancels that error.", "As the Fermi level rises through the gap, the defect's charge goes from 0 to −1. (0/−1) lies 0.01 eV above the valence-band top and 0.82 eV below the conduction-band bottom. No positive state was found to be stable in the gap.", "Counting from the valence-band top, the study from r²SCAN+rVV10's energies, in the same gap, has (0/−1) at 0.50 eV.", "At a charge of −1, with four unpaired electrons and 95% of the atoms' spin on one Fe, it has 6 Se at 2.57 to 2.76 Å, where Sb had 6 Se at 2.76 to 3.00 Å. At a charge of 0, with five unpaired electrons and 85% of the atoms' spin on one Fe, it has 6 Se at 2.49 to 3.05 Å, where Sb had 6 Se at 2.76 to 3.00 Å.", "The remaining notes are on the crystal's structure and ground state.", "The crystal lies 16 meV per atom above another structure of this formula, a measured one (COD 1537807) in space group Pnma, whose strongest bonds, judged by their lengths, form chains."]}, "run_times": {"this_property": ["Our DFT code, r²SCAN single point, 2 runs (10 atoms): 9 s (40 k-points) and 14 s (144 k-points) on 4 vCPUs (AMD EPYC).", "Our DFT code, r²SCAN single point with band energies (10 atoms, 96 k-points, bands at 141 k-points): 16 s on 16 vCPUs (AMD EPYC).", "Our DFT code, r²SCAN single point with band energies, 4 runs (10 atoms): from 12 s (96 k-points, bands at 10 k-points) to 18 s (96 k-points, bands at 39 k-points) on 4 vCPUs (AMD EPYC), summing to 61 s.", "Our DFT code, HSE06 single point with band energies (10 atoms, 60 k-points, bands at 7 k-points): 3.3 min on 16 vCPUs (AMD EPYC).", "Our DFT code, r²SCAN DFPT Γ-point phonons, permittivity and Born charges with their ground state (10 atoms, 144 k-points, further k-points of its own for the field's response): 2.8 min on 16 vCPUs (AMD EPYC).", "pydefect, finite-size charge corrections, 43 runs: 2 to 4 s each on 4 vCPUs, summing to 1.7 min.", "Our DFT code, HSE06 single point of the perfect supercell for the step to the valence-band top (50 atoms, 1 k-point): 34 s on 16 vCPUs (Intel Xeon).", "Our DFT code, HSE06 single point with band edges for the step to the valence-band top (10 atoms, 84 k-points): 28 s on 16 vCPUs (Intel Xeon).", "Its runs, timed or not, include those on the perfect crystal, and the semilocal search for the defect's structures."]}}